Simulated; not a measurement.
{"title": "NH₃(g) → NH₂* + H*, at the two atoms of one dimer (bare Ge and bare Ge) on otherwise Cl-covered Ge(001)-2×1", "sort": "dissociative adsorption", "process": "epitaxy on Ge from the vapour, or its doping, pretreatment or contamination", "equation": "NH₃(g) → NH₂* + H*", "surface": "Cl-covered Ge(001)-2×1: rows of dimers, eight to a cell. Each dangling bond bears Cl, except at the reacting site. The site is the two atoms of one dimer (Ge and Ge), which are bare. What it costs to uncover a site isn't counted. In the equation, * marks a group on the surface.", "molecules": ["ammonia"], "series": [{"series": "dissociative adsorption, as the cover of the other sites changes (reaction: NH₃(g) → NH₂* + H*; crystal: Ge; face: (001)-2×1; at the two atoms of one dimer (bare Ge and bare Ge))", "what_changes": "the cover of the other sites", "here": "Cl"}, {"series": "dissociative adsorption, as the crystal changes (reaction: NH₃(g) → NH₂* + H*; face: (001)-2×1; cover of the other sites: Cl; site: the two atoms of one dimer)", "what_changes": "the crystal", "here": "Ge, at the two atoms of one dimer (bare Ge and bare Ge)"}, {"series": "dissociative adsorption, as the reaction changes (crystal: Ge; face: (001)-2×1; cover of the other sites: Cl; at the two atoms of one dimer (bare Ge and bare Ge))", "what_changes": "the reaction", "here": "NH₃(g) → NH₂* + H*"}], "method": {"slab": "The slab has 7 atomic layers, and was built at the bulk's r²SCAN+rVV10 lattice constants. Its lowest two layers are held, as is the underside's ending of H. The top's reconstruction and cover were chosen, and weren't tested against others. For this record DFT relaxed all but the 64 held atoms of the slab's 158 (Ge₁₁₂H₃₂Cl₁₄), in a periodic cell of 16.00 by 16.00 Å at 90° (2.56 nm²) that is 25 Å high.", "dft": "Plane-wave PAW DFT in our DFT code, with a cutoff of 510 eV (around which the plane waves fade out), the single k-point (0.25, 0.25), Gaussian smearing of 0.02 eV and a dipole correction. Each gas is one molecule in a box, at the same cutoff. Structures were converged on r²SCAN+rVV10's own forces, to 0.03 eV/Å unless a doubt says otherwise, by our optimiser, in which a learned potential only chooses the next point. Each energy is then a single point with a search for lower electronic states, magnetic ones included. The values in HSE06-D3(BJ), rev-vdW-DF2 and RPBE are such single points on r²SCAN+rVV10's structures, and not those methods' own minima or saddles. RPBE has no dispersion term, so can put a state that dispersion binds, as it does a large adsorbed molecule, far too high.", "search": "Paths were searched with the potential PET-MAD (PET-MAD-S 1.6, learned from r²SCAN without spin), with D3(BJ) added. From 2 choices of reacting atoms it relaxed 108 poses with the bonds half made, tried to climb from 14 of them to saddles, and drove the bonds from 10 other starts, and found 19 paths, repeats included. One of the lowest paths was then tried in DFT. Each saddle has a negative curvature in DFT, and was followed down on both sides. A lower path, or another reaction altogether, may exist. Any barrier between the gas and the path's start wasn't searched for in DFT.", "clusters": "A value “on a cluster” is the slab's in HSE06-D3(BJ), plus the named method's less HSE06-D3(BJ)'s on H15Ge9N, which is cut from each structure around the reacting atoms, with H on its 12 cut bonds. A gas is its own cluster. Those runs are our DFT code's, all-electron and scalar-relativistic, with the functionals in x2c-TZVPPall with added diffuse functions, and with no counterpoise correction. Whatever the cluster leaves out, such as most of a molecule's binding by dispersion, stays the hybrid's. As a test of the cut, the change from r²SCAN+rVV10 to HSE06-D3(BJ) in the barrier differs by 0.04 eV between cluster and slab, or 2% of that value.", "zero_point_terms": "They are harmonic, from the vibrations of 10 atoms at and around the reacting bonds, with all the others held. Each is for r²SCAN+rVV10's own states, and needn't suit a method whose value is between others.", "warnings": "The optimiser's points go through the program's interface for dynamics, which can warn of a trajectory's energy whenever the search jumps to an unrelated structure. A real change of electronic state at a given structure shows against its single point, and is then listed as a doubt."}, "known_errors": ["This sort of step missed our check against measurements. Against 3 measured activation energies of hydrides' and HCl's sticking on Si(001) and Ge(001), with zero-point terms added and the lowest of our mechanisms for each, r²SCAN+rVV10 was off by 0.33 eV on average (98% of their mean size), and too low in each. On the same structures the error was 0.26 eV (77%) in HSE06-D3(BJ), 0.21 eV (62%) in rev-vdW-DF2, 0.19 eV (57%) in RPBE. An apparent activation energy of sticking is only a rough measure of the saddle's energy from the gas.", "In 94 random steps of this kind, a second search with two to four times the tries found a path more than 0.1 eV lower, or one with no barrier, in 6, where barriers averaged 1.0 eV. Six slower ones hadn't ended, and neither search can find a mechanism that wasn't among its routes.", "On our structures, mostly of non-metals, VASP's single points repeated 133 of r²SCAN+rVV10's barriers to 0.008 eV on average (1% of their mean size), and 159 reaction energies to 0.012 eV (1%). A finer k-mesh moved such values by under 0.01 eV on average (under 1%), and by 0.17 eV at most.", "Energies are electronic ones, extrapolated to no smearing, with no zero-point, thermal or entropy terms and no spin–orbit coupling. They hold for this slab and coverage, and the slab's size wasn't varied for this case."], "reacting_bonds": {"site_and_mechanism": "NH₂ goes to a surface Ge atom and H to the other", "bonds_to_form": ["N159–Ge12", "H160–Ge11"], "bonds_to_break": ["N159–H160"]}, "outcome": "One saddle was found on the path.", "values": [{"quantity": "barrier", "definition": "The energy of the saddle less that of the adsorbed complex. The path itself starts 0.06 eV above the latter, and no barrier between those two was calculated.", "eV": {"r²SCAN+rVV10": 1.67, "HSE06-D3(BJ)": 1.8, "rev-vdW-DF2": 1.81, "RPBE": 1.83, "ωB97M-V on a cluster": 1.93}, "agreement": "The slab's 3 methods with dispersion span 0.14 eV, or 8% of r²SCAN+rVV10's value.", "zero_point_term_to_add_eV": {"r²SCAN+rVV10": -0.21}}, {"quantity": "saddle's energy from the gas", "definition": "The energy of the saddle less that of the reactants apart. It's negative where the saddle lies below the gas's level.", "eV": {"r²SCAN+rVV10": -0.18, "HSE06-D3(BJ)": -0.04, "rev-vdW-DF2": 0.12, "RPBE": 0.56, "ωB97M-V on a cluster": 0.04}, "agreement": "The slab's 3 methods with dispersion disagree on the sign, and span 0.30 eV, or 167% of r²SCAN+rVV10's value. RPBE, without dispersion, has the opposite sign to r²SCAN+rVV10. ωB97M-V on a cluster has the opposite sign to r²SCAN+rVV10.", "zero_point_term_to_add_eV": {"r²SCAN+rVV10": -0.07}}, {"quantity": "reverse barrier", "definition": "The energy of the saddle less that of the path's end.", "eV": {"r²SCAN+rVV10": 1.11, "HSE06-D3(BJ)": 1.16, "rev-vdW-DF2": 0.97, "RPBE": 1.06, "ωB97M-V on a cluster": 1.34}, "agreement": "The slab's 3 methods with dispersion span 0.19 eV, or 17% of r²SCAN+rVV10's value.", "zero_point_term_to_add_eV": {"r²SCAN+rVV10": -0.04}}, {"quantity": "adsorption energy", "definition": "The energy of the adsorbed complex less that of the reactants apart. It's negative where the gas binds, before it reacts. Only places near the reacting sites were searched.", "eV": {"r²SCAN+rVV10": -1.85, "HSE06-D3(BJ)": -1.84, "rev-vdW-DF2": -1.7, "RPBE": -1.27, "ωB97M-V on a cluster": -1.89}, "agreement": "The slab's 3 methods with dispersion agree on the sign, and span 0.15 eV, or 8% of r²SCAN+rVV10's value. RPBE, without dispersion, has the same sign as r²SCAN+rVV10.", "zero_point_term_to_add_eV": {"r²SCAN+rVV10": 0.14}}, {"quantity": "reaction energy", "definition": "The energy of the path's end less that of the reactants apart. It's negative where the step releases energy. The product is the minimum in which this path ends, and may not be the lowest.", "eV": {"r²SCAN+rVV10": -1.29, "HSE06-D3(BJ)": -1.2, "rev-vdW-DF2": -0.85, "RPBE": -0.5, "ωB97M-V on a cluster": -1.3}, "agreement": "The slab's 3 methods with dispersion agree on the sign, and span 0.44 eV, or 34% of r²SCAN+rVV10's value. RPBE, without dispersion, has the same sign as r²SCAN+rVV10.", "zero_point_term_to_add_eV": {"r²SCAN+rVV10": -0.04}}], "rate_constants": {"about": "log₁₀ of rates in s⁻¹ over one saddle at one site, by harmonic transition-state theory. Each takes its method's energies, and r²SCAN+rVV10's quantum vibrations of the atoms that the zero-point terms cover, with those under 50 cm⁻¹ raised to that. The spread is that of the methods with dispersion. It isn't the whole error, since tunnelling, other paths, anharmonic motion and the other atoms' entropy are left out. None is given where a barrier is too low for the theory, or from a molecule that the method binds by under 3kT. They haven't been checked against measurements, and aren't rates of growth or etching.", "tables": [{"of": "From the gas over the saddle. It's for a free site and an ideal gas at 1 Torr, and holds while adsorbed molecules mostly desorb again. None is given where they would mostly fill the site.", "rates": [{"celsius": 500, "log10_per_second": {"r²SCAN+rVV10": null, "HSE06-D3(BJ)": null, "rev-vdW-DF2": 1.6, "RPBE": -1.2, "ωB97M-V on a cluster": null}}]}, {"of": "From the adsorbed complex over the saddle. The molecule can desorb instead, so this doesn't rank gases by how readily they react.", "rates": [{"celsius": 300, "log10_per_second": {"r²SCAN+rVV10": -0.5, "HSE06-D3(BJ)": -1.6, "rev-vdW-DF2": -1.7, "RPBE": -1.8, "ωB97M-V on a cluster": -2.7}, "spread_in_decades": 2.2}, {"celsius": 400, "log10_per_second": {"r²SCAN+rVV10": 1.5, "HSE06-D3(BJ)": 0.5, "rev-vdW-DF2": 0.4, "RPBE": 0.3, "ωB97M-V on a cluster": -0.5}, "spread_in_decades": 2.0}, {"celsius": 500, "log10_per_second": {"r²SCAN+rVV10": 3.0, "HSE06-D3(BJ)": 2.1, "rev-vdW-DF2": 2.0, "RPBE": 1.9, "ωB97M-V on a cluster": 1.3}, "spread_in_decades": 1.7}]}, {"of": "Backwards from the path's end over the saddle.", "rates": [{"celsius": 300, "log10_per_second": {"r²SCAN+rVV10": 2.6, "HSE06-D3(BJ)": 2.2, "rev-vdW-DF2": 3.8, "RPBE": 3.0, "ωB97M-V on a cluster": 0.6}, "spread_in_decades": 3.2}, {"celsius": 400, "log10_per_second": {"r²SCAN+rVV10": 4.0, "HSE06-D3(BJ)": 3.6, "rev-vdW-DF2": 5.0, "RPBE": 4.4, "ωB97M-V on a cluster": 2.3}, "spread_in_decades": 2.7}, {"celsius": 500, "log10_per_second": {"r²SCAN+rVV10": 5.1, "HSE06-D3(BJ)": 4.7, "rev-vdW-DF2": 6.0, "RPBE": 5.4, "ωB97M-V on a cluster": 3.5}, "spread_in_decades": 2.5}]}]}, "states": {"about": "All of these are r²SCAN+rVV10's, unless a key names another method. An atom's number is its place in the cell, and a bonded neighbour is any atom within about 1.3 times the sum of the covalent radii, which at a saddle can be a mere contact. Energies count from the surface before the step, with any arriving gas far away. An imaginary wavenumber is from DFT's curvature along a direction that the optimiser's model gave, so its size is a lower limit. Stiff vibrations are the harmonic ones above 1300 cm⁻¹, of the atoms around the reacting bonds alone. Bader's charges are left out where their basins were doubtful, and on a slab with covalent bonds between like atoms, where their signs can mislead. Löwdin's are on another scale, and are too positive by the electrons that their orbitals miss, as their mean shows. A slab's gap and edges are those of the whole thin slab at its k-points, surface states and underside included, so they aren't the material's own. Those points omit Γ, so they can overstate even the slab's gap, and serve only to compare states. Where a molecule has no bound empty level, its LUMO is a state of its box. The dipole is the whole cell's, and is positive where its positive end is on top.", "in_order": [{"state": "the surface before the step", "is": "a minimum", "bonded_neighbours_Å": {"Ge11": "Ge23 2.43, Ge27 2.44, Ge12 2.53", "Ge12": "Ge11 2.53, Ge28 2.53, Ge24 2.53"}, "loewdin_charges_e": {"Ge11": 0.26, "Ge12": 0.01, "mean of all atoms": 0.03}, "gap_eV": {"r²SCAN+rVV10": 1.1, "HSE06-D3(BJ)": 1.51}, "band_edges_from_the_vacuum_eV": {"r²SCAN+rVV10": {"highest_filled": -6.46, "lowest_empty": -5.36}, "HSE06-D3(BJ)": {"highest_filled": -6.7, "lowest_empty": -5.19}}, "dipole_e_Å": -1.9}, {"state": "the arriving gas", "is": "a molecule of NH₃", "lengths_Å": {"N159–H160": 1.01}, "stiff_vibrations_per_cm": [1670, 1671, 3473, 3592, 3595], "bonded_neighbours_Å": {"N159": "H160 1.01, H161 1.01, H162 1.01", "H160": "N159 1.01"}, "loewdin_charges_e": {"N159": -0.82, "H160": 0.33, "mean of all atoms": 0.04}, "homo_lumo_gap_eV": {"r²SCAN+rVV10": 6.23, "HSE06-D3(BJ)": 6.76}}, {"state": "the adsorbed complex", "is": "a minimum off the path, the lowest that was found with the gas whole, which may lie at another site", "energy_eV": -1.85, "lengths_Å": {"N159–H160": 1.02, "N159–Ge11": 2.07, "H160–Ge11": 2.59}, "stiff_vibrations_per_cm": [1311, 1620, 1646, 3358, 3448, 3494], "bonded_neighbours_Å": {"Ge11": "N159 2.07, Ge23 2.46, Ge27 2.46, Ge12 2.59", "N159": "H162 1.02, H160 1.02, H161 1.02, Ge11 2.07", "H160": "N159 1.02"}, "loewdin_charges_e": {"Ge11": 0.28, "N159": -0.61, "H160": 0.37, "mean of all atoms": 0.03}, "gap_eV": {"r²SCAN+rVV10": 1.69, "HSE06-D3(BJ)": 2.08}, "dipole_e_Å": -1.5, "other_bonds_since_the_reactants": "Ge11–N159 formed"}, {"state": "the path's start", "is": "a minimum", "energy_eV": -1.78, "lengths_Å": {"N159–Ge12": 2.08, "H160–Ge11": 3.45, "N159–H160": 1.02}}, {"state": "the saddle", "is": "a saddle", "energy_eV": -0.18, "lengths_Å": {"N159–Ge12": 1.92, "H160–Ge11": 1.73, "N159–H160": 1.6}, "angles_deg": {"H160–N159–Ge12": 84, "N159–H160–Ge11": 126}, "imaginary_wavenumber_per_cm": 1153, "stiff_vibrations_per_cm": [1310, 1535, 3447, 3548], "bonded_neighbours_Å": {"Ge11": "H160 1.73, Ge23 2.45, Ge27 2.45, Ge12 2.49", "Ge12": "N159 1.92, Ge28 2.43, Ge24 2.43, Ge11 2.49", "N159": "H162 1.02, H161 1.02, Ge12 1.92", "H160": "Ge11 1.73"}, "loewdin_charges_e": {"Ge11": -0.03, "Ge12": 0.35, "N159": -0.71, "H160": 0.15, "mean of all atoms": 0.03}, "gap_eV": {"r²SCAN+rVV10": 1.74, "HSE06-D3(BJ)": 2.14}, "dipole_e_Å": -1.69}, {"state": "the path's end", "is": "a minimum", "energy_eV": -1.29, "lengths_Å": {"N159–Ge12": 1.83, "H160–Ge11": 1.53, "N159–H160": 3.71}, "stiff_vibrations_per_cm": [1547, 2100, 3502, 3602], "bonded_neighbours_Å": {"Ge11": "H160 1.53, Ge23 2.44, Ge27 2.44, Ge12 2.51", "Ge12": "N159 1.83, Ge28 2.46, Ge24 2.46, Ge11 2.51", "N159": "H161 1.01, H162 1.01, Ge12 1.83", "H160": "Ge11 1.53"}, "loewdin_charges_e": {"Ge11": 0.11, "Ge12": 0.46, "N159": -0.79, "H160": 0.03, "mean of all atoms": 0.03}, "gap_eV": {"r²SCAN+rVV10": 1.72, "HSE06-D3(BJ)": 2.13}, "dipole_e_Å": -1.84}]}, "structures": {"about": "Positions in Å of the reacting groups and the atoms that hold them, with the vacuum along +z. The slab is periodic in its plane, so two bonded atoms may be printed a cell apart. The minima and saddles are r²SCAN+rVV10's.", "the path's start": "Ge11 8.54 8.00 15.84; Ge12 11.06 8.00 15.24; Ge23 8.12 6.17 14.14; Ge24 11.89 6.03 14.02; Ge27 8.12 9.83 14.14; Ge28 11.89 9.97 14.03; N159 12.05 8.00 17.06; H160 11.37 8.01 17.82; H161 12.65 8.82 17.17; H162 12.62 7.16 17.18", "the saddle": "Ge11 8.68 8.00 15.49; Ge12 11.16 8.00 15.21; Ge23 8.09 6.07 14.10; Ge24 11.92 6.00 14.06; Ge27 8.09 9.93 14.10; Ge28 11.92 10.00 14.06; N159 11.15 8.01 17.14; H160 9.56 8.00 16.98; H161 11.53 8.84 17.58; H162 11.55 7.18 17.58", "the path's end": "Ge11 8.76 8.00 15.40; Ge12 11.28 8.00 15.41; Ge23 8.11 6.05 14.09; Ge24 11.89 6.04 14.07; Ge27 8.11 9.95 14.09; Ge28 11.89 9.96 14.07; N159 11.88 8.00 17.14; H160 8.19 8.00 16.82; H161 12.41 8.83 17.40; H162 12.39 7.17 17.41"}, "run_times": ["relaxations with the learned potential PET-MAD and D3(BJ) (158 atoms): 47 s on 8 vCPUs (AMD EPYC).", "r²SCAN+rVV10 relaxation in our DFT code, with the learned potential PET-MAD choosing the steps, 4 runs (158 to 162 atoms): 88 to 145 s each on 16 vCPUs (AMD EPYC).", "r²SCAN+rVV10 single point in our DFT code, with a search for lower electronic states, 7 runs (158 to 162 atoms): 208 to 695 s each on 16 vCPUs (AMD EPYC, Intel Xeon, Intel Xeon 6975P-C).", "search for the step's paths with the learned potential PET-MAD and D3(BJ) (162 atoms): 3,920 s on 16 vCPUs (AMD EPYC).", "r²SCAN+rVV10 relaxation of a molecule in our DFT code, with the learned potential PET-MAD choosing the steps (4 atoms): 12 s on 8 vCPUs (AMD EPYC).", "r²SCAN+rVV10 single point of a molecule in our DFT code, with a search for lower electronic states (4 atoms): 13 s on 8 vCPUs (AMD EPYC).", "r²SCAN+rVV10 search for saddles and their ends in our DFT code, with the learned potential PET-MAD choosing the steps (162 atoms): 1,448 s on 16 vCPUs (Intel Xeon).", "rev-vdW-DF2 single point of a molecule in our DFT code, with a search for lower electronic states (4 atoms): 10 s on 8 vCPUs (AMD EPYC).", "RPBE single point of a molecule in our DFT code, with a search for lower electronic states (4 atoms): 6 s on 8 vCPUs (AMD EPYC).", "HSE06-D3(BJ) single point of a molecule in our DFT code, with a search for lower electronic states (4 atoms): 11 s on 8 vCPUs (AMD EPYC).", "rev-vdW-DF2 single point in our DFT code, with a search for lower electronic states (158 atoms): 137 s on 16 vCPUs (AMD EPYC).", "RPBE single point in our DFT code, with a search for lower electronic states (158 atoms): 154 s on 16 vCPUs (AMD EPYC).", "HSE06-D3(BJ) single point in our DFT code, with a search for lower electronic states (158 atoms): 36 s on one H200.", "rev-vdW-DF2 single points on 3 structures in our DFT code, with a search for lower electronic states (162 atoms): 717 s on 16 vCPUs (AMD EPYC).", "RPBE single points on 3 structures in our DFT code, with a search for lower electronic states (162 atoms): 762 s on 16 vCPUs (Intel Xeon).", "HSE06-D3(BJ) single points on 3 structures in our DFT code, with a search for lower electronic states (162 atoms): 119 s on one H100.", "r²SCAN+rVV10 force constants by finite differences in our DFT code, 4 runs (158 to 162 atoms): 738 to 1,866 s each on 16 vCPUs (AMD EPYC).", "r²SCAN+rVV10 force constants by finite differences in our DFT code (4 atoms): 40 s on 8 vCPUs (AMD EPYC).", "single points of a molecule or a capped cluster in HSE06-D3(BJ), ωB97M-V, r²SCAN+rVV10, in a triple-zeta basis, in our DFT code, 2 runs (4 to 21 atoms): 6 to 55 s each on 8 vCPUs (AMD EPYC).", "single points of a molecule or a capped cluster in HSE06-D3(BJ), ωB97M-V, r²SCAN+rVV10, in a triple-zeta basis, in our DFT code, 3 runs (25 atoms): 30 to 92 s each on 16 vCPUs (AMD EPYC, Intel Xeon)."]}